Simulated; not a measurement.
{"formula": "Tl3SbS3", "space_group": "R3m", "property": "point defect", "of": {"defect": "N on S's site"}, "method": {"name": "HSE06 supercell at one k-point, with the atoms held where r²SCAN+rVV10 left them after a search in PBEsol, and corrected for its size", "program": "VASP 6.6.1, with our DFT code for the band gap and the permittivities, and pydefect 0.10.1 for the correction"}, "notes": ["Charges from +3 to −3 were calculated, in a supercell of 56 atoms whose images lie 12.1 Å apart. There, at one mean-value k-point, away from Γ, VASP relaxed 23 defect structures with PBEsol, and then, with r²SCAN+rVV10, the best at each charge that the defect held. A relaxation stops, often at its first step in the second functional, once it is predicted to gain under 4 meV more in the first or 8 meV in the second, and that gain is counted. One that runs out of steps may have up to 50 meV left. The size correction (after Kumagai and Oba) uses a static permittivity of 18 to 24 by axis.", "Only the nearest neighbours are listed, so longer bonds may be left out.", "The remaining notes are on the crystal's structure and ground state.", "The gap in r²SCAN+rVV10 is typically 20 to 30% too narrow, by our tests.", "With spin–orbit coupling a gap in r²SCAN+rVV10 is usually too narrow, so it needn't be nearer the real one than the gap without."], "caution": "Some of these results are doubtful; see the notes after them.", "values": {"host_band_gap_eV": 1.93, "stable_charges": [2, 1, -1], "transition_levels": [{"charges": "+2/+1", "above_valence_band_eV": 0.57, "below_conduction_band_eV": 1.36}, {"charges": "+1/-1", "above_valence_band_eV": 0.89, "below_conduction_band_eV": 1.04}]}, "structure": {"cell": {"a": 9.525, "c": 7.39}, "sites": [["Tl", "9b", 0.128, 0.872, 0], ["Sb", "3a", 0, 0, 0.5694], ["S", "9b", 0.13, 0.87, 0.411]], "relaxed_in": "r²SCAN+rVV10", "starting_structure": "a calculated one from the Materials Project"}, "ground_state": {"method": "r²SCAN+rVV10", "program": "our DFT code", "energy_above_hull_meV_per_atom": 0, "magnetic_order": "none"}, "notes_on_the_results": {"notes": ["VASP then ran HSE06 on five of the defect's structures and on the perfect cell, with the atoms held. Those are the states that were stable in r²SCAN or might become so, and the hybrid hasn't tested any other charge. The valence-band top is the perfect cell's highest level, moved by r²SCAN's step from its k-point to the true top, and the gap of 1.9 eV is HSE06's by our DFT code. These values leave out spin–orbit coupling, which narrows the ground state's gap by 0.32 eV.", "As the Fermi level rises through the gap, the defect's charge goes from +2 to +1, then −1. (+2/+1) lies 0.57 eV above the valence-band top and 1.36 eV below the conduction-band bottom. (+1/−1) lies 0.89 eV above the valence-band top and 1.04 eV below the conduction-band bottom. It takes more than one electron at once (negative U), and there the charge 0 lies 0.13 eV higher.", "Counting from the valence-band top, the study from r²SCAN+rVV10's energies, in the same gap, has (+2/+1) at 0.48 eV; (+1/−1) at 0.74 eV.", "At a charge of −1, it has 1 Sb at 1.99 Å, where S had 1 Sb at 2.44 Å, and lies 0.6 Å off the site. At a charge of +1, it has 1 S at 1.75 Å and 1 Sb at 2.09 Å, where S had 1 Sb at 2.44 Å, and lies 1.4 Å off the site, and one S atom has moved 0.9 Å towards the defect's site. At a charge of +2, with one unpaired electron and 85% of the atoms' spin on one N and one S, it has 1 S at 1.64 Å and 1 Sb at 2.13 Å, where S had 1 Sb at 2.44 Å, and lies 1.2 Å off the site, and 2 S atoms have moved 0.9 to 1.2 Å off their sites.", "At a charge of 0, HSE06 leaves a force of 0.8 eV/Å, net of any in the perfect cell, on an atom of a localised state that misses being stable by 0.13 eV, so that state might gain up to some tenths of an eV by relaxing.", "At a charge of +3 at least one starting structure didn't settle, or rearranged the whole cell, and is left out."], "on_the_method": {"known_error": "Only two deep acceptors' levels were checked, which were 0.06 and 0.13 eV deeper than measured."}}, "run_times": {"this_property": ["Our DFT code, r²SCAN single point, 2 runs (7 atoms): 7 s (54 k-points) and 9 s (6×6×6 k-mesh) on 4 vCPUs (AMD EPYC).", "Our DFT code, r²SCAN single point with band energies, 3 runs (7 atoms, 54 k-points): from 7 s (bands at 12 k-points) to 13 s (bands at 62 k-points) on 4 vCPUs (AMD EPYC), summing to 32 s.", "Our DFT code, HSE06 single point with band energies (7 atoms, 54 k-points, bands at 2 k-points): 30 s on 16 vCPUs (AMD EPYC).", "Our DFT code, r²SCAN single point with band energies (7 atoms, 100 k-points, bands at 4 k-points): 7 s on 4 vCPUs (AMD EPYC).", "Our DFT code, r²SCAN DFPT Γ-point phonons, permittivity and Born charges with their ground state (7 atoms, 100 k-points, further k-points of its own for the field's response): 26 s on 16 vCPUs (AMD EPYC).", "pydefect, finite-size charge corrections, 45 runs: 2 to 3 s each on 4 vCPUs (AMD EPYC), summing to 1.7 min.", "Its runs, timed or not, include those on the perfect crystal, and the semilocal search for the defect's structures."]}}